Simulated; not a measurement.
{"formula": "MgSb2Se4", "space_group": "Cmc2_1", "property": "spin–orbit splittings at the band edges", "method": {"name": "r²SCAN with spin–orbit coupling", "program": "dft", "known_error": "In our tests on 11 semiconductors with no atom heavier than tellurium, r²SCAN's split-off energies were typically 5% under the measured ones (in Carrier and Wei, arXiv:cond-mat/0403409), while its gaps are usually too narrow, and its spin splittings have had only one test against measurement (Sakano et al., arXiv:1205.3005)."}, "notes": ["The bands, and so the gap, were made self-consistent with spin–orbit coupling, with no atom moved.", "Coordinates of k are in the reciprocal axes of the conventional cell.", "The remaining notes are on the crystal's structure and ground state.", "The gap in r²SCAN+rVV10 is typically 20 to 30% too narrow, by our tests."], "structure": {"cell": {"a": 3.965, "b": 13.313, "c": 14.28}, "sites": [["Mg", "4a", 0, 0.1221, 0], ["Sb", "4a", 0, 0.1754, 0.377], ["Sb", "4a", 0, 0.4173, 0.1305], ["Se", "4a", 0, 0.0476, 0.1749], ["Se", "4a", 0, 0.1968, 0.8242], ["Se", "4a", 0, 0.2452, 0.5477], ["Se", "4a", 0, 0.4857, 0.9593]], "relaxed_in": "r²SCAN+rVV10", "starting_structure": "a calculated one, made by putting other elements into a structure from the Materials Project or the Crystallography Open Database and relaxing it with the learned potential PET-OMat"}, "values": {"r²SCAN_gap_without_the_coupling_eV": 1.34, "r²SCAN_gap_with_the_coupling_eV": 1.24, "valence_top_at": "near k = (0.11, 0, 0)", "conduction_bottom_at": "near k = (0, 0.5, 0.25)", "valence_spin_splitting_meV": 68, "conduction_spin_splitting_meV": 19}, "ground_state": {"method": "r²SCAN+rVV10", "program": "dft", "energy_above_hull_meV_per_atom": 0, "magnetic_order": "none"}, "notes_on_the_results": {"notes": ["Without the coupling, neither edge is a threefold level that lies clear of the other bands, so no split-off energy is given.", "Spins at the valence edge: the band's two branches lie 68 meV apart. The edge lies 0.176 Å⁻¹ from Γ, where time reversal makes them meet, and 101 meV higher than the band there. That is more than the splitting, so the edge has been moved by something else, and no linear coefficient describes it. Close to Γ the band's branches part by 2αk, with α of 0.22 eV Å along [1 0 0] and next to nothing across it, which doesn't count as the edge's.", "Spins at the conduction edge: the band's two branches lie 19 meV apart, with their spins along [1 0 0]. The edge is a valley away from the k-points at which time reversal makes them meet, so it has no linear coefficient."]}, "run_times": {"this_property": ["r²SCAN single point, 2 runs (14 atoms): 10 s (24 k-points) and 33 s (180 k-points) on 4 vCPUs (AMD EPYC).", "r²SCAN single point with band energies (14 atoms, 24 k-points, bands at 84 k-points): 20 s on 16 vCPUs (AMD EPYC).", "r²SCAN single point with band energies, 3 runs (14 atoms, 24 k-points): from 30 s (bands at 25 k-points) to 39 s (bands at 33 k-points) on 4 vCPUs (AMD EPYC), summing to 1.8 min.", "r²SCAN+SOC single point with band energies (14 atoms, 24 k-points, with a search for the band edges over many further k-points): 95 s on 16 vCPUs (AMD EPYC).", "Together these used 41 vCPU-minutes."]}}